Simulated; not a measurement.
{"property": "charge levels of a point defect", "host": "wurtzite BeO", "formula": "BeO", "space_group": "P6_3mc", "defect": "Li on a site of Be", "symbol": "Li_Be", "method": "The defects' values and the gaps are calculated by DFT, and not measured. The main ones are the hybrid HSE06's, with PBE0's and r²SCAN's beside them where those were obtained. The program is the DFT code, a plane-wave PAW code, at 420 eV, with one mean-value k-point in each supercell. In every functional the cell is held at r²SCAN's lattice, and the host's sites and the distances between them are r²SCAN's. At each charge r²SCAN relaxed many starts in the small cell (sites, bonds made or broken, spins and random moves), and the best of those in the main cell. HSE06 then relaxed the best few at the charges that might be stable, with further starts where a carrier might settle on one atom. PBE0, whose gap is wider, relaxed HSE06's lowest states again. Charged cells have Kumagai and Oba's correction (Phys. Rev. B 89, 195205), by our own code, with the static permittivity. Band edges are the perfect crystal's in the same functional, a hybrid's from a coarse mesh plus r²SCAN's change to a fine one, and they aren't shifted to the measured gap. As a check of the size, r²SCAN's lowest structures were relaxed again in the large cell. There is no spin–orbit coupling, dispersion term or vibrational energy. Each run's spin is collinear and fixed. Open shells with no net spin were tried only on dangling bonds in a covalent crystal, or where some moments had turned over by themselves. Holes on separate anions were mostly tried only with parallel spins, so their net spin is undecided.", "known_error": "Against 60 measured levels of pairs, most of them in Si and none a deep one in an oxide, this method's HSE06 missed by 0.09 eV on average and by at most 0.42, so close levels or spins may be in the wrong order, and 14 of the 60 came out metastable or at or beyond a band's edge. Against 18 measured binding energies HSE06 missed by 0.21 eV on average and by at most 0.74, nearly always binding too strongly. Other functionals' values weren't checked against measurements. Levels in wide-gap oxides and nitrides are probably less sure, since they move with the share of exact exchange. The large cell moved about 95% of r²SCAN's levels and bindings by 0.09 eV or less, though it tends to move a layered host's further. Searching 61 defects again, with three times the random moves, found a lower state in HSE06 for 5 of them, by 0.2 to 0.5 eV, and at 7 of 183 stable charges.", "definitions": "Each charge has the lowest sites, shape and spin that were found for it, so a level may join states on unlike sites. Levels are thermodynamic. Stable charges, structures and unlabelled values are HSE06's. A level at or just beyond an edge is of a localised state, and may lie inside the real gap, above all where HSE06's is too narrow. Another functional's values are for the same charges, from its own valence band, and may lie outside its own gap. They're left out where no such state was obtained in it, or its lowest isn't counted. A state isn't counted if a carrier has over 30% of its weight spread on the far half of the atoms, so shallow, hydrogen-like levels are missing, and such a donor or acceptor shows as charged across the gap. Nor is one in which the host breaks down at an extreme charge, by joining its anions with more holes than the parts bring or by further atoms leaving their sites, though most that have a milder charge's shape do count, as do most pairs with v_O at +2. Such states weren't searched in full. A state's energy is its cell's less the perfect cell's, with its electrons exchanged at the valence band's top and no reservoir for its atoms. Its nearest atoms are in Å from its middle. An atom's moment is the spin in its share of the cell, which can be a neighbour's dangling bond's. A small v is a vacancy.", "notes_with_values_in_HSE06_unless_they_name_another_method": [], "band_gap_eV": {"HSE06": 9.58, "PBE0": 10.33, "r2SCAN": 8.55}, "stable_charges_in_HSE06": [1, 0, -1], "charge_transition_levels": [{"transition": "(+1/0)", "above_valence_band_eV": {"HSE06": 0.1, "PBE0": 0.47, "r2SCAN": -0.18, "r2SCAN_in_the_large_cell": -0.15}, "below_conduction_band_in_HSE06_eV": 9.48}, {"transition": "(0/-1)", "above_valence_band_eV": {"HSE06": 0.88, "PBE0": 1.26, "r2SCAN": 0.36, "r2SCAN_in_the_large_cell": 0.39}, "below_conduction_band_in_HSE06_eV": 8.69}], "states": [{"method": "HSE06", "charge": 2, "stable_for_fermi_levels_eV": null, "net_spin_μB": 3, "structure": "One Li lies on a 4-fold site of Be, with 4 O at 1.80 to 1.92 Å. Its largest moments, in μB, are 0.69 on O, 0.69 on O and 0.69 on O.", "energy_eV": {"HSE06": -106.475}, "of_which_Kumagai_Oba_correction_eV": 0.914}, {"method": "HSE06", "charge": 1, "stable_for_fermi_levels_eV": [0.0, 0.1], "net_spin_μB": 2, "structure": "One Li lies on a 4-fold site of Be, with 4 O at 1.73 to 2.07 Å. Its largest moments, in μB, are 0.72 on O and 0.71 on O.", "energy_eV": {"HSE06": -106.985}, "of_which_Kumagai_Oba_correction_eV": 0.218, "nearest_atoms": ["Li 0.00 0.00 0.00", "O 1.49 -0.80 -0.39", "O -1.49 -0.80 -0.39", "O 0.00 1.88 -0.44", "O 0.00 0.03 2.07"], "next_state_found": {"method": "HSE06", "higher_by_eV": {"HSE06": 0.02}, "net_spin_μB": 2, "structure": "One Li lies on a 4-fold site of Be, with 4 O at 1.73 to 1.96 Å. Its largest moments, in μB, are 0.72 on O and 0.72 on O."}}, {"method": "HSE06", "charge": 0, "stable_for_fermi_levels_eV": [0.1, 0.88], "net_spin_μB": 1, "structure": "One Li lies on a 4-fold site of Be, with 4 O at 1.75 to 2.13 Å. Its largest moments, in μB, are 0.74 on O.", "energy_eV": {"HSE06": -106.888}, "of_which_Kumagai_Oba_correction_eV": 0, "nearest_atoms": ["Li 0.00 0.00 0.00", "O 1.49 -0.86 -0.33", "O 0.00 1.73 -0.33", "O -1.49 -0.86 -0.33", "O 0.00 0.00 2.13"], "next_state_found": {"method": "HSE06", "higher_by_eV": {"HSE06": 0.05}, "net_spin_μB": 1, "structure": "One Li lies on a 4-fold site of Be, with 4 O at 1.76 to 2.05 Å. Its largest moments, in μB, are 0.75 on O."}}, {"method": "HSE06", "charge": -1, "stable_for_fermi_levels_eV": [0.88, 9.58], "net_spin_μB": 0, "structure": "One Li lies on a 4-fold site of Be, with 4 O at 1.81 to 1.82 Å.", "energy_eV": {"HSE06": -106.004}, "of_which_Kumagai_Oba_correction_eV": 0.264, "nearest_atoms": ["Li 0.00 0.00 0.00", "O -1.49 -0.86 -0.57", "O 1.49 -0.86 -0.57", "O 0.00 1.72 -0.57", "O 0.00 0.00 1.82"]}, {"method": "HSE06", "charge": -2, "stable_for_fermi_levels_eV": null, "net_spin_μB": 1, "structure": "One Li lies on a 4-fold site of Be, with 4 O at 1.81 to 1.83 Å. Of the host's other atoms, these have drawn together: Be–Be from 2.69 to 2.25 Å and Be–Be from 2.69 to 2.25 Å. Its largest moments, in μB, are 0.21 on Be, 0.20 on Be and 0.20 on Be.", "energy_eV": {"HSE06": -95.905}, "of_which_Kumagai_Oba_correction_eV": 0.933}, {"method": "HSE06", "charge": -3, "stable_for_fermi_levels_eV": null, "net_spin_μB": 0, "structure": "One Li lies on a 4-fold site of Be, with 4 O at 1.81 to 1.85 Å. Of the host's other atoms, these have drawn together: Be–Be from 2.69 to 1.93 Å, Be–Be from 2.69 to 1.92 Å and Be–Be from 2.69 to 1.93 Å. Of the host's other atoms, these have drawn apart: Be–O from 1.64 to 2.23 Å, Be–O from 1.64 to 2.21 Å and Be–O from 1.64 to 2.23 Å.", "energy_eV": {"HSE06": -86.707}, "of_which_Kumagai_Oba_correction_eV": 2.102}], "search": {"charges_tried": [-5, -4, -3, -2, -1, 0, 1, 2], "r2SCAN_relaxations_in_the_small_cell": 447, "r2SCAN_relaxations_in_the_main_cell": 47, "HSE06_relaxations": 23}, "host_crystal": {"lattice": "relaxed in r²SCAN", "primitive_cell_Å": ["2.6903 0.0000 0.0000", "-1.3452 2.3299 0.0000", "0.0000 0.0000 4.3696"], "atoms_Å": ["Be 0.0000 1.5532 0.0005", "Be 1.3452 0.7766 2.1854", "O 0.0000 1.5532 1.6512", "O 1.3452 0.7766 3.8360"], "static_permittivity_in_r2SCAN_xx_yy_zz": [6.7, 6.7, 7.5], "supercells": {"small": {"atoms": 104, "nearest_image_Å": 9.7}, "main": {"atoms": 224, "nearest_image_Å": 12.5, "matrix": [[-3, -5, 1], [-5, -3, -1], [4, 1, -2]], "k_point": [0.105, -0.188, -0.333]}, "large": {"atoms": 456, "nearest_image_Å": 16}}}, "run_times": ["search of many r²SCAN relaxations, four at a time, in the small cell, 8 runs (104 atoms): 347 to 1,193 s each on 16 vCPUs (AMD EPYC).", "r²SCAN relaxation, in the main cell, 48 runs: 31 to 282 s each on 8 vCPUs (AMD EPYC).", "HSE06 band edges, in the primitive cell (4 atoms): 8 s on 32 vCPUs (AMD EPYC).", "r²SCAN band edges, in the primitive cell, 2 runs (4 atoms): 6 to 8 s each on 32 vCPUs (AMD EPYC).", "HSE06 relaxation, in the main cell, 24 runs: 5 to 20 s each on one H100.", "r²SCAN relaxation, in the large cell, 7 runs: 4 to 16 s each on one H100.", "PBE0 relaxation, in the main cell, 7 runs: 5 to 10 s each on one H100.", "PBE0 band edges, in the primitive cell (4 atoms): 6 s on 32 vCPUs (AMD EPYC)."]}